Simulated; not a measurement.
{"formula": "CaAgSb", "space_group": "P6_3mc", "property": "orbital make-up of the electronic states", "method": {"name": "r²SCAN+rVV10, with Löwdin's projections of the states", "program": "our DFT code", "known_error": "In our tests on 61 crystals, our DFT code and VASP agreed within 0.05 eV on a centre and 1 point on a share nine times in ten, but another choice of orbitals often changes a share by 10 to 60% of itself, and typically moves a centre by 0.1 eV, or by 0.3 for an early metal's d and 0.7 for a metal's p."}, "notes": ["Our DFT code projects the states on free atoms' orbitals, made orthogonal by Löwdin's method, and our own script averages over energy, so counts and shares are approximate.", "A shell's centre is the mean energy of the middle 80% of its filled states, over all its element's atoms, and its marks are the means around their 10% and 90% points. Its count includes its share of the bonds, so a formally empty shell has one too.", "Energies are from the valence-band top, and states are counted down to −12 eV, or −17 for Sb 5s and Sb 5p. A shell may have gaps between its marks, so its centre is a mean and needn't be a level. Weight in a distant band can pull a mark far out, and the centre too.", "The shares of the highest filled and the lowest empty state are means over any states that are degenerate with them. Those within 0.3 eV can differ, since a flatter band nearby can outweigh that state.", "The rest of the states lies in shells that aren't named, such as most elements' outer s, or in no orbital, as between the atoms. Most metals' empty p shells aren't projected on, so their neighbours' counts and shares take in part of that weight.", "The empty d shell of Ca is projected on for the shares, and not for the counts.", "The d shell of Ca is wide enough to take in part of the neighbours' states, so its weight in the filled states can be too high.", "These states are calculated without spin–orbit coupling, which would split Sb 5p.", "The remaining notes are on the crystal's structure and ground state.", "With spin–orbit coupling a gap in r²SCAN+rVV10 is usually too narrow, so it needn't be nearer the real one than the gap without."], "caution": "The crystal's structure or ground state is in some doubt; see the notes after the results.", "structure": {"cell": {"a": 4.718, "c": 7.642}, "sites": [["Ca", "2a", 0, 0, 0], ["Ag", "2b", "1/3", "2/3", 0.1928], ["Sb", "2b", "1/3", "2/3", 0.7847]], "relaxed_in": "r²SCAN+rVV10", "starting_structure": "a calculated one from the Open Quantum Materials Database"}, "values": {"filled_shells": {"Ag 4d": {"electrons_per_atom": 9.9, "centre_eV": -5.55, "lower_mark_eV": -6.0, "upper_mark_eV": -4.5}, "Sb 5s": {"electrons_per_atom": 1.7, "centre_eV": -10.0, "lower_mark_eV": -10.5, "upper_mark_eV": -6.2}, "Sb 5p": {"electrons_per_atom": 4.6, "centre_eV": -2.96, "lower_mark_eV": -5.8, "upper_mark_eV": -1.3}}, "shares_within_0.3_eV_of_the_valence_band_top_percent": {"Sb 5p": 76, "Ca 3d": 11, "Ag 4d": 10, "the rest": 3}, "shares_within_0.3_eV_of_the_conduction_band_bottom_percent": {"Ca 3d": 52, "Sb 5p": 12, "Ag 4d": 5, "Sb 5s": 2, "the rest": 30}, "shares_of_the_highest_filled_state_percent": {"Sb 5p": 83, "Ag 4d": 11, "Ca 3d": 4, "the rest": 2}, "shares_of_the_lowest_empty_state_percent": {"Ca 3d": 50, "Sb 5p": 11, "Ag 4d": 6, "Sb 5s": 2, "the rest": 31}}, "ground_state": {"method": "r²SCAN+rVV10", "program": "our DFT code", "energy_above_hull_meV_per_atom": 6, "magnetic_order": "none"}, "notes_on_the_results": {"notes": ["The remaining notes are on the crystal's structure and ground state.", "The crystal lies 6 meV per atom above another structure of this formula, one built by analogy with a form of CaAgAs, in space group P-62m.", "In r²SCAN+rVV10, a gap as narrow as this crystal's is often half the real one, or less."]}, "run_times": {"this_property": ["Our DFT code, r²SCAN+rVV10 single point with density of states, 2 runs (6 atoms, 196 k-points, 1,568-point k-mesh for the density of states): 11 to 14 s each on 16 vCPUs (AMD EPYC).", "Of these, the runs added for the analysis of the shells (methods run: r²SCAN+rVV10) used 2.9 vCPU-minutes.", "Of these, the runs added for the analysis of the band edges (methods run: r²SCAN+rVV10) used 3.7 vCPU-minutes.", "A calculation may also rest on runs that weren't added for it."]}}